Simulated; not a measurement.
{"formula": "Ba5Er2Al2ZrO13", "space_group": "P6_3/mmc", "property": "phonon spectrum", "method": {"name": "harmonic phonons by finite displacements in r²SCAN", "program": "Our DFT code for the forces and phonopy 4.13 for the interpolation, with our own scripts for the force constants and sums", "known_error": "In our tests of r²SCAN, 11 of 136 crystals with a measured structure had an imaginary mode, and in 7 crystals whose lowest mode was at 20i to 73i cm⁻¹, VASP's lay within 9 cm⁻¹ of it."}, "notes": ["The force constants are from frozen waves at 4 distinct wavevectors, on a superlattice that is at least 11 Å across.", "The LO–TO splitting is from Born charges and ε∞ found by perturbation theory in our DFT code with r²SCAN.", "The zone's boundary is listed only where a wave doubles the cell.", "The dispersion's lines are in the reciprocal axes of the conventional cell, and run from Γ up to the wave that doubles the primitive cell. A point with * is interpolated, which is least sure for the lowest branches, and can make a real mode imaginary. At ζ = 0 the longitudinal modes have their shift for that direction. Only the lowest and the highest modes are listed, and … stands for the rest.", "A negative frequency is an imaginary one.", "Our tests of these vibrations against measurement had no crystal with a partly filled 4f shell in the core.", "The remaining notes are on the crystal's structure and ground state.", "Er is calculated as trivalent, with its 4f electrons held in the core, so their moment and levels are left out. Its PAW file is pslibrary's, regenerated with an added f projector that was set by agreement with VASP.", "The gap in r²SCAN is usually too narrow, but the 4f levels that are left out, above all Pr's and Tb's, can really lie inside a wide gap, and make the real one narrower still."], "caution": "Some of these results are doubtful; see the notes after them.", "values": {"has_imaginary_modes": true, "most_imaginary_frequency_cm-1": -111, "most_imaginary_at": "M", "highest_frequency_cm-1": 1017, "optical_frequencies_at_gamma_cm-1": [-110, -110, -102, -102, -91, -90, -65, -63, -8, -8, 21, 21, 51, 51, 52, 52, 62, 62, 65, 66, 66, 68, 68, 69, 69, 74, 74, 77, 77, 81, 81, 89, 91, 91, 91, 91, 92, 93, 93, 94, 96, 104, 104, 113, 113, 113, 115, 115, 115, 120, 128, 128, 129, 129, 135, 145, 145, 152, 153, 182, 182, 187, 187, 188, 188, 190, 190, 205, 234, 234, 238, 238, 251, 253, 257, 261, 261, 265, 265, 270, 270, 282, 282, 298, 298, 305, 305, 337, 337, 338, 338, 350, 360, 364, 401, 408, 417, 417, 417, 417, 420, 425, 439, 439, 439, 439, 439, 515, 515, 515, 515, 543, 543, 543, 543, 562, 563, 626, 690, 740, 744, 746, 746, 746, 746, 746, 746, 746, 746, 782, 789, 812, 812, 999, 1017], "frequencies_at_zone_boundary_cm-1": {"M": [-111, -105, -69, -64, -29, 45, 53, 57, 62, 62, 63, 65, 66, 67, 68, 68, 71, 71, 72, 73, 73, 74, 75, 77, 79, 81, 83, 83, 85, 87, 87, 91, 91, 95, 101, 104, 105, 114, 119, 122, 128, 129, 131, 132, 132, 137, 142, 142, 150, 157, 158, 161, 162, 167, 172, 176, 176, 177, 178, 179, 181, 185, 187, 194, 197, 202, 202, 209, 210, 210, 224, 232, 234, 235, 235, 238, 245, 251, 253, 253, 259, 259, 264, 275, 275, 276, 298, 300, 302, 304, 308, 312, 340, 354, 364, 364, 370, 371, 389, 391, 410, 412, 416, 416, 440, 440, 440, 440, 470, 471, 511, 511, 519, 522, 546, 546, 558, 560, 599, 600, 608, 608, 724, 728, 736, 739, 745, 746, 746, 746, 784, 784, 813, 816, 823, 825, 988, 988], "L": [-108, -108, -67, -67, 21, 21, 56, 56, 62, 62, 63, 63, 66, 66, 68, 68, 72, 72, 73, 73, 75, 75, 75, 75, 80, 80, 84, 84, 86, 86, 89, 89, 92, 92, 103, 103, 108, 108, 125, 125, 126, 126, 129, 129, 135, 135, 149, 149, 149, 149, 157, 157, 169, 169, 175, 175, 176, 176, 178, 178, 180, 180, 195, 195, 197, 197, 205, 205, 210, 210, 228, 228, 234, 234, 238, 238, 248, 248, 249, 249, 262, 262, 265, 265, 278, 278, 299, 299, 303, 303, 310, 310, 346, 346, 363, 363, 374, 374, 388, 388, 411, 411, 416, 416, 440, 440, 440, 440, 471, 471, 511, 511, 520, 520, 546, 546, 559, 559, 599, 599, 608, 608, 726, 726, 738, 738, 746, 746, 746, 746, 784, 784, 814, 814, 824, 824, 988, 988], "A": [-106, -106, -106, -106, -90, -90, -64, -64, 8, 8, 8, 8, 39, 39, 39, 39, 40, 40, 57, 57, 57, 57, 66, 66, 70, 70, 70, 70, 75, 75, 75, 75, 87, 87, 91, 91, 91, 91, 91, 91, 97, 97, 97, 97, 105, 105, 114, 114, 114, 114, 114, 114, 128, 128, 138, 138, 138, 138, 139, 139, 152, 152, 184, 184, 184, 184, 189, 189, 189, 189, 236, 236, 236, 236, 241, 241, 262, 262, 262, 262, 267, 267, 276, 276, 276, 276, 302, 302, 302, 302, 337, 337, 337, 337, 362, 362, 404, 404, 417, 417, 417, 417, 419, 419, 437, 437, 439, 439, 439, 439, 515, 515, 515, 515, 543, 543, 543, 543, 562, 562, 689, 689, 742, 742, 746, 746, 746, 746, 746, 746, 746, 746, 788, 788, 812, 812, 1017, 1017]}, "dispersion_cm-1": {"(ζ, 0, 0)": {"ζ = 0": [-110, -110, -102, -102, -91, -90, -65, -63, -8, -8, 0, 0, 0, 21, 21, 51, 51, 52, 52, 62, 62, 65, 66, "…", 797, 812, 813, 999, 1017], "ζ = 1/4*": [-110, -105, -86, -73, -50, 21, 27, 36, 44, 51, 52, 55, 56, 59, 64, "…", 807, 814, 820, 992, 996], "ζ = 11/24*": [-111, -105, -70, -64, -30, 45, 53, 56, 61, 62, 62, 65, 66, 66, 68, "…", 815, 822, 825, 988, 988], "ζ = 1/2": [-111, -105, -69, -64, -29, 45, 53, 57, 62, 62, 63, 65, 66, 67, 68, "…", 816, 823, 825, 987, 988]}, "(ζ, ζ, 0)": {"ζ = 0": [-110, -110, -102, -102, -91, -90, -65, -63, -8, -8, 0, 0, 0, 21, 21, 51, 51, 52, 52, 62, 62, 65, 66, "…", 797, 812, 813, 999, 1017], "ζ = 1/3*": [-99, -93, -67, -67, 53, 53, 60, 60, 67, 69, 69, 69, 71, 71, 72, 72, 72, 73, 73, 74, 76, 76, 81, 81, 84, "…", 756, 784, 784, 814, 814, 820, 820, 987, 987], "ζ = 1/2": [-111, -105, -69, -64, -29, 45, 53, 57, 62, 62, 63, 65, 66, 67, 68, "…", 816, 823, 825, 987, 988]}, "(0, 0, ζ)": {"ζ = 0": [-110, -110, -102, -102, -91, -90, -65, -63, -8, -8, 0, 0, 0, 21, 21, 51, 51, 52, 52, 62, 62, 65, 66, 66, "…", 786, 789, 812, 813, 1017, 1017], "ζ = 1/4*": [-109, -109, -103, -103, -91, -90, -65, -63, -11, -11, 17, 17, 20, 23, 23, 49, 49, 53, 53, 57, 60, 60, 65, "…", 787, 789, 812, 812, 1017, 1017], "ζ = 1/2": [-106, -106, -106, -106, -90, -90, -64, -64, 8, 8, 8, 8, 39, 39, 39, 39, 40, 40, 57, 57, 57, 57, 66, 66, 70, 70, 70, 70, 75, 75, 75, 75, 87, 87, 91, 91, 91, 91, 91, 91, 97, 97, 97, 97, 105, 105, "…", 746, 746, 746, 746, 746, 746, 746, 746, 788, 788, 812, 812, 1017, 1017]}}, "density_of_states": {"bin_width_cm-1": 100, "percent_of_modes": [22, 22, 16, 9, 7, 7, 2, 7, 3, 1, 0], "percent_imaginary": 3.6}, "mean_frequency_cm-1": null, "zero_point_energy_meV_per_atom": null, "vibrational_entropy_J_per_K_mol_atoms": null, "isochoric_heat_capacity_J_per_K_mol_atoms": null}, "structure": {"cell": {"a": 5.951, "c": 24.916}, "sites": [["Ba", "2c", "1/3", "2/3", 0.25], ["Ba", "4e", 0, 0, 0.1374], ["Ba", "4f", "1/3", "2/3", 0.5417], ["Er", "4f", "1/3", "2/3", 0.1037], ["Al", "4f", "1/3", "2/3", 0.6808], ["Zr", "2a", 0, 0, 0], ["O", "2d", "1/3", "2/3", 0.75], ["O", "12k", 0.1627, 0.3254, 0.0503], ["O", "12k", 0.4949, 0.9898, 0.658]], "relaxed_in": "r²SCAN", "starting_structure": "a measured one from the Crystallography Open Database"}, "ground_state": {"method": "r²SCAN", "program": "our DFT code", "energy_above_hull_meV_per_atom": 10, "magnetic_order_without_4f_moments": "none"}, "notes_on_the_results": {"notes": ["There are imaginary modes at 4 of the 4 wavevectors that were calculated. The lowest calculated mode is 111i cm⁻¹ at M. It has 92% of its kinetic energy on O. O moves furthest. So the crystal would distort at 0 K, unless zero-point motion prevents it. Heat can make such a structure stable, which harmonic phonons can't show.", "The optical frequencies at Γ are without the shift of the longitudinal modes, which takes none above the highest.", "The sums over the modes don't count as values, since they need every mode to be real. With every imaginary mode, which is 3.6% of all, taken as a real one of the same size, the sums over the zone give a mean frequency of 294 cm⁻¹, a zero-point energy of 54.6 meV per atom, and at 298 K an entropy of 27.5 and a heat capacity of 20.3 J/(K·mol of atoms). The lowest gap in the spectrum runs from 471 to 511 cm⁻¹."]}, "run_times": {"this_property": ["Our DFT code, r²SCAN single point, 76 runs: from 22 s (46 atoms, 72 k-points) to 5.2 min (92 atoms, 36 k-points) on 16 vCPUs, summing to 2.6 h.", "Our DFT code, r²SCAN DFPT permittivity and Born charges with their ground state (46 atoms, 50 k-points, 72-point k-mesh for the field's response in a reduced basis): 14 min on 16 vCPUs (AMD EPYC).", "phonopy, phonon spectrum and thermal properties from given force constants (46 atoms): 20 s on 4 vCPUs (Intel Xeon).", "phonopy, phonon density of states from given force constants (46 atoms): 4 s on 4 vCPUs (Intel Xeon).", "phonopy, phonon dispersion from given force constants (46 atoms): 3 s on 4 vCPUs (Intel Xeon).", "Together these used 45 vCPU-hours."]}}